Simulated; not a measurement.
{"formula": "Sr8Ag2N", "space_group": "C2/m", "property": "magnetic ground state among collinear orders", "method": {"name": "r²SCAN+rVV10", "program": "dft", "known_error": "On metals with no moment on V to Ni or in an f shell in our tests, it told rightly whether a magnet has a net moment or is an antiferromagnet in 4 of 7, gave moments to 7 of 18 that have no magnetic order, and made weak magnets' moments several times too large. Its competing phases and elements may have used any of our builds. Put on one zero, their energies agreed within 0.13 meV per atom in nine of ten, but about one magnetic run in fifty ended in another state."}, "caution": "Some of these results are doubtful; see the notes after them.", "values": {"magnetic_order": "ferromagnetic", "kind_of_order_is_decided_in_this_method": false, "net_moment_μB_per_formula_unit": 0.85, "magnetisation_T": 0.023, "spin_polarisation_at_fermi_level_percent": -2, "list_of_orders": [{"order": "parallel spins", "energy_meV_per_magnetic_atom": 0}, {"order": "no moments", "energy_meV_per_magnetic_atom": 9.0}]}, "structure": {"cell": {"a": 14.301, "b": 7.539, "c": 8.116, "beta": 90.42}, "sites": [["Sr", "4i", 0.1869, 0, 0.9048], ["Sr", "4i", 0.3048, 0, 0.4063], ["Sr", "8j", 0.0365, 0.2358, 0.2185], ["Ag", "4i", 0.098, 0, 0.5373], ["N", "2a", 0, 0, 0]], "relaxed_in": "r²SCAN+rVV10", "starting_structure": "a calculated one from the Alexandria database"}, "ground_state": {"method": "r²SCAN+rVV10", "program": "dft", "energy_above_hull_meV_per_atom": 58}, "notes_on_the_results": {"notes": ["By their coarse meshes of k-points, the list's energies can be several meV off.", "The polarisation is averaged over about 0.1 eV, and is negative since it favours the minority spin.", "The magnetic order is undecided, since no order with opposed spins was tried. The values are for parallel spins. The moment lies between the atoms. DFT often gives a metal weak moments that the real one lacks, so this one's may not be real.", "This is the lowest state found from two collinear starts. The list's distances and energies, per Sr or N atom, are from rougher runs with fewer k-points, on the structure relaxed from parallel spins. With the two compared states relaxed and with the full k-points, the best other state lies 9.0 meV per Sr or N atom higher. Most of the moment lies outside the spheres of the atoms that count as magnetic, so these energies aren't couplings between those atoms' spins."]}}